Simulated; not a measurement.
{"formula": "Rb2AuI8", "space_group": "C2/m", "property": "Mössbauer parameters", "of": {"nucleus": "197Au"}, "method": {"name": "r²SCAN+rVV10", "program": "dft", "known_error": "Those of linear gold(I) were 11 to 38% too small, and those of square-planar gold(III) up to 1.9 mm/s off, most of all where the measured one is near zero."}, "notes": ["Spin–orbit coupling is left out, which can move the gradients at and beside Au and I. In our tests it moved some heavy elements' by next to nothing, and Bi's in Bi₂Se₃ by over half."], "caution": "The crystal's structure or ground state is in some doubt; see the notes after the results.", "structure": {"cell": {"a": 18.934, "b": 7.006, "c": 7.453, "beta": 101.16}, "sites": [["Rb", "4i", 0.2752, 0, 0.2387], ["Au", "2a", 0, 0, 0], ["I", "4i", 0.0787, 0, 0.3338], ["I", "4i", 0.1197, 0, 0.8578], ["I", "4i", 0.2921, 0, 0.7455], ["I", "4i", 0.4421, 0, 0.5911]], "relaxed_in": "r²SCAN+rVV10", "starting_structure": "a calculated one from the Alexandria database"}, "values": {"sites": {"Au": {"isomer_shift_mm_per_s": null, "quadrupole_splitting_mm_per_s": 1.74, "Vzz_1e21_V_per_m2": 16.4, "asymmetry": 0.08, "Vzz_axis": "along b"}}}, "ground_state": {"method": "r²SCAN+rVV10", "program": "dft", "energy_above_hull_meV_per_atom": 86, "magnetic_order": "none"}, "notes_on_the_results": {"notes": ["The parameters are for atoms at rest. Velocities are for the γ ray of 77.3 keV. The splitting has the sign of eQVzz, for the ground level's tabulated quadrupole moment Q of +547 mb (Stone, IAEA, INDC(NDS)-0833, 2021).", "At Au the isomer shift comes out as +0.96 mm/s.", "By Löwdin's projections in the DFT code, Au's d orbitals hold 9.53 electrons, and dxy + dx²−y² − (dxz + dyz)/2 − dz² is −0.35, with z along the axis of Vzz. These counts move charge from anions to cations, so they compare only between sites with like neighbours, and to about 0.03 electron. A positive imbalance makes Vzz more positive, but uneven p orbitals, which aren't counted, often outweigh it.", "The isomer shift is against a source in Pt, from the density at the nucleus by a straight line that is fitted to the measured shifts of 12 sites. It misses those by nearly a fifth of their range, so the shift isn't given as a value.", "The remaining notes are on the crystal's structure and ground state.", "In our runs, under 1% of the halogen-rich crystals that began from a measured structure were metals without moments. So the real crystal may distort, split its valences or take moments, and have a gap, though HSE06 seldom opened one in such a metal's own structure."]}, "run_times": {"this_property": ["r²SCAN+rVV10 single point with electric field gradients (11 atoms, 420 k-points): 24 s on 16 vCPUs (Intel Xeon).", "r²SCAN+rVV10 single point with electric field gradients on a coarser k-mesh as a check (11 atoms, 216 k-points): 84 s on 4 vCPUs (Intel Xeon).", "r²SCAN+rVV10 single point (11 atoms, 216 k-points): 35 s on 16 vCPUs (Intel Xeon).", "Together these used 21 vCPU-minutes."]}}